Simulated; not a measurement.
{"formula": "Co2AlB2", "space_group": "P4/mbm", "property": "relaxed structure and formation energy", "method": {"name": "r²SCAN", "program": "dft", "known_error": "On magnetic metals in our tests, it missed measured formation enthalpies by 0.08 eV per atom and volumes by 2% on average. Its competing phases and elements may have used any of our builds. Put on one zero, their energies agreed within 0.13 meV per atom in nine of ten, but about one magnetic run in fifty ended in another state."}, "notes": ["A learned potential took the relaxation's first steps, and DFT finished it. No distortion of lower symmetry was looked for, except any that an order of spins or orbitals brings, so the crystal may be unstable against one.", "The hull is built from a list of measured and predicted phases of these elements, in the same method. Most of those were relaxed by a learned potential and then loosely by DFT, which in a few left the potential's cell as it was.", "In our tests the cohesive energies of 22 transition metals missed by 0.4 eV per atom on average, and a compound carries its elements' errors in proportion.", "The states at the Fermi level are averaged over about 0.1 eV.", "r²SCAN puts the magnetic metals Cr, Fe and Co too low in energy beside many of their compounds, so one that has been made can seem unstable, most of all where that element is among its competing phases. In our tests, the formation energies of CoSb, Co₂P, Zr₂Co, HfCo₂, FeGe, FeSi and Cr₃Si lay about 0.1 to 0.2 eV per atom above measured ones, but those of Pt's alloys with Cr or Fe (CrPt₃, FePt, FePt₃ and Fe₃Pt) lay about as far below.", "r²SCAN can give a metal moments that are too large, or that the real one lacks, and can choose the wrong order."], "caution": "Some of these results are doubtful; see the notes after them.", "values": {"formation_energy_eV_per_atom": -0.24, "energy_above_hull_meV_per_atom": 89, "cohesive_energy_eV_per_atom": 5.33, "band_gap_eV": 0.0, "states_at_fermi_level_per_eV_per_atom": 0.33, "unenhanced_sommerfeld_coefficient_mJ_per_K2_per_mol_of_atoms": 0.77, "density_g_per_cm3": 6.43, "volume_Å3_per_atom": 8.6, "magnetic_order": "antiferromagnetic", "kind_of_order_is_decided_in_this_method": false, "net_moment_μB_per_formula_unit": 0.0, "dimensions_of_bonding": 3, "is_polar": false, "nearest_neighbours_Å": {"B–B": 1.79, "Co–B": 2.15, "Al–B": 2.31}, "neighbours": {"Co": "6 B (4 at 2.15 and 2 at 2.16 Å), 4 Al at 2.48 Å and 2 Co at 2.63 Å", "Al": "4 B at 2.31 Å, 8 Co at 2.48 Å and 2 Al at 2.63 Å", "B": "1 B at 1.79 Å, 6 Co (4 at 2.15 and 2 at 2.16 Å) and 2 Al at 2.31 Å"}, "lowest_mixture_of_other_formulas": [{"formula": "CoAl", "space_group": "Pm-3m", "share_of_atoms": 0.4, "formation_energy_eV_per_atom": -0.537, "structure_is_from": "the Materials Project"}, {"formula": "CoB", "space_group": "Pnma", "share_of_atoms": 0.4, "formation_energy_eV_per_atom": -0.287, "structure_is_from": "the Materials Project"}, {"formula": "B", "share_of_atoms": 0.2}], "energy_above_that_mixture_meV_per_atom": 89}, "structure": {"cell": {"a": 5.719, "c": 2.63}, "sites": [["Co", "4g", 0.178, 0.678, 0], ["Al", "2b", 0, 0, 0.5], ["B", "4h", 0.3892, 0.8892, 0.5]], "relaxed_in": "r²SCAN", "before_relaxation": {"source": "a calculated one from the Alexandria database", "space_group": "P4/mbm", "cell": {"a": 5.791, "c": 2.609}, "sites": [["Co", "4g", 0.1778, 0.6778, 0], ["Al", "2b", 0, 0, 0.5], ["B", "4h", 0.3899, 0.8899, 0.5]]}}, "notes_on_the_results": {"notes": ["The formation energy is relative to ferromagnetic fcc Co (lower in r²SCAN than its usual form), fcc Al and α-rhombohedral B.", "Another structure of this formula, one built by analogy with a form of Fe₂AlB₂, in space group Cmmm, lies 21 meV per atom below the crystal. That structure has a formation energy of −0.261 eV per atom and 8.8 Å³ per atom, and is listed with 5 atoms in its primitive cell. On its own mesh of k-points, that structure's gap is zero in r²SCAN.", "The magnetic order is undecided, since the lowest states are too close to rank with confidence.", "In its magnetic order, a distortion strains the crystal by up to 0.2% and shifts atoms by up to 0.02 Å, which is averaged out in the structure that is given."]}, "run_times": {"relaxation_and_ground_state": ["The learned potential PET-OMat, first guess at the structure, which DFT may not use (10 atoms): 7 s on 4 vCPUs (AMD EPYC).", "r²SCAN single point, 8 runs (10 atoms): from 8 s (500 k-points, light settings) to 24 s (500 k-points, spin-polarised, light settings) on 4 vCPUs (AMD EPYC), summing to 2.1 min.", "r²SCAN single point, 11 runs (spin-polarised): from 7 s (20 atoms, 256 k-points, light settings) to 21 s (10 atoms, 936 k-points) on 16 vCPUs (AMD EPYC), summing to 2.0 min.", "r²SCAN relaxation, 4 runs (spin-polarised): from 10 s (10 atoms, 448 k-points, 5 steps) to 18 s (20 atoms, 224 k-points, 7 steps) on 16 vCPUs (AMD EPYC), summing to 57 s.", "r²SCAN single point with band energies (20 atoms, 468 k-points, bands at 216 k-points, spin-polarised): 28 s on 16 vCPUs (AMD EPYC).", "Together these used 63 vCPU-minutes."]}}